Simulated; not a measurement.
{"formula": "LaPd3Au9", "space_group": "C2/m", "property": "Bader charges", "method": {"name": "r²SCAN, with Bader's analysis of the density", "program": "our DFT code", "known_error": "In our tests on over 100 crystals, our DFT code's and VASP's mean charges of an element differed by 0.01 e in the median, and by about 0.3 e at most, in perchlorates, where our DFT code's match a calculation with all the electrons."}, "notes": ["Sites are numbered by element in the order of the structure's list, and are given only where an element's atoms differ by 0.05 e or more.", "A Bader charge is not an oxidation state: in a salt it's usually smaller, and in an alloy it also counts how the atoms share the space.", "Our own script averages the atoms' charges, and gives any maximum of the density on a bond between two like atoms of a non-metal or metalloid to those atoms.", "Electrons between the atoms, as in an electride, count as an atom's unless the density has a maximum there.", "The values leave out spin–orbit coupling."], "structure": {"cell": {"a": 5.658, "b": 13.028, "c": 7.104, "beta": 112.37}, "sites": [["La", "2a", 0, 0, 0], ["Pd", "2c", 0, 0, 0.5], ["Pd", "4e", 0.25, 0.25, 0], ["Au", "2d", 0, 0.5, 0.5], ["Au", "8j", 0.1087, 0.3909, 0.2155], ["Au", "8j", 0.1556, 0.1729, 0.3389]], "relaxed_in": "r²SCAN", "starting_structure": "a calculated one from the Alexandria database"}, "values": {"mean_charges_e": {"La": 1.86, "Pd": -0.03, "Au": -0.2}, "charges_of_unlike_sites_e": {"Au1": -0.14, "Au2": -0.22, "Au3": -0.19}, "mean_basin_volumes_Å3": {"La": 20.7, "Pd": 15.6, "Au": 19.4}}, "ground_state": {"method": "r²SCAN", "program": "our DFT code", "energy_above_hull_meV_per_atom": 19, "magnetic_order": "none"}, "run_times": {"this_property": ["Our DFT code, r²SCAN single point with Bader charges (13 atoms, 420 k-points): 32 s on 16 vCPUs (Intel Xeon)."]}}